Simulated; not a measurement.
{"material": "amorphous Si₅₄Al₂₈Zr₁₈ oxide", "family": "silicate glasses and oxynitrides", "design": {"base": "Si", "second": "Al", "second_percent": 28, "third": "Zr", "third_percent": 18, "fourth": null, "fourth_percent": 0, "nitrogen": 0}, "nominal_atomic_percent": {"Al": 9.79, "O": 65.03, "Si": 18.88, "Zr": 6.29}, "method": "One cell of this glass, which learned potentials quenched from the melt and DFT then relaxed. One cell's values scatter about the glass's. Springs kept the hot anions from pairing. So fast a quench leaves more disorder than a real glass has, and the composition may really crystallise or unmix. VASP then calculated the cells in r²SCAN+rVV10 at one k-point, without spin. A cell counts as relaxed if no force is over 0.15 eV/Å. A learned potential proposes how the ions follow a strain or a field, and directions in which it slides are pinned. That can leave one cell's modulus a fifth too high. The moduli are Voigt's averages, an upper bound. Neighbours are counted within 1.32 times the cation's usual distance to its three nearest anions, and their means are over the cations. The mean bond length averages each kind of bond's median. The formation energy is from the elements' crystals and molecules, whose runs had their own cutoff and k-meshes, with no correction. The electrons' responses are plain r²SCAN's. The spectrum is of independent electrons on a finer mesh, with the empty bands raised by HSE06's shift. Tauc's line is fitted where α is 30,000 to 200,000 per cm, and no gap is given where it ends well below the cells' lowest transitions. The index is at 633 nm, from ε∞ in a finite field, with that spectrum's dispersion.", "check_against_measurements": {"summary": "Against measurements on dense films and bulk glasses of oxides and oxynitrides, this method's mean error, and its root-mean-square error in a change, were: density 1% low and 5% (45 cases); Young's modulus 18% low and 21% (29 cases); index 1% high and 3% (34 cases); dielectric constant κ 3% low and 37% (76 cases); Tauc gap 13% low and 23% (31 cases, and 1 with no value). Over amorphous materials of all sorts, they were 1% high and 2% for 50 bond lengths, and 1% high and 13% for 53 coordination numbers. No formation energy or thermal conductivity was compared.", "properties": {"density": {"bar": "met", "least_change_taken_as_resolved": "12%"}, "Young's modulus": {"bar": "missed, with an error in a change of 21% (23% among films), against a bar of 11% and 64% for predicting no change", "least_change_taken_as_resolved": "26%"}, "refractive index": {"bar": "missed, with an error in a change of 4.1% among films, against a bar of 3.5% and 19% for predicting no change", "least_change_taken_as_resolved": "7%"}, "dielectric constant κ": {"bar": "missed, with an error in a change of 37% (45% among films), against a bar of 15% and 90% for predicting no change", "least_change_taken_as_resolved": "45%"}, "Tauc gap": {"bar": "missed, with an error in a change of 23%, against a bar of 9% and 39% for predicting no change", "least_change_taken_as_resolved": "26%"}, "mean bond length": {"bar": "missed, with an error in a change of 2.7% among films, against a bar of 2% and 22% for predicting no change", "least_change_taken_as_resolved": "4%"}, "mean coordination number": {"bar": "missed, with an error in a change of 13% (15% among films), against a bar of 10% and 69% for predicting no change", "least_change_taken_as_resolved": "17%"}}}, "atoms_in_the_cell": {"Al": 10, "O": 65, "Si": 19, "Zr": 6}, "density_g_per_cm3": 3.107, "youngs_modulus_gpa": 88.384, "mean_coordination": 4.543, "mean_bond_length_angstrom": 1.798, "formation_energy_ev_per_atom": -3.132, "static_dielectric_constant": 7.402, "refractive_index": 1.658, "tauc_gap_ev": 5.587, "bulk_modulus_gpa": 54.911, "shear_modulus_gpa": 35.878, "electronic_dielectric_constant": 2.702, "hse06_gap_between_levels_at_gamma_ev": 5.658, "failures": [], "structure_from_the_learned_potential": {"cubic_cell_side_angstrom": 10.883, "positions_angstrom": {"Al": [[7.541, 10.589, 8.88], [6.074, 1.955, 1.673], [9.021, 2.526, 0.903], [0.288, 0.553, 4.9], [1.938, 4.67, 4.024], [3.589, 3.193, 1.581], [2.958, 9.341, 10.724], [4.732, 6.419, 6.62], [9.796, 0.252, 7.256], [10.696, 9.597, 2.889]], "O": [[8.115, 10.662, 7.118], [1.637, 0.948, 2.153], [6.634, 5.3, 9.805], [3.149, 3.64, 10.877], [10.388, 8.055, 3.601], [7.756, 2.683, 2.131], [6.625, 7.772, 3.022], [5.111, 3.482, 2.5], [6.263, 5.55, 7.23], [5.536, 7.708, 9.974], [7.172, 10.213, 10.561], [4.344, 7.716, 7.634], [1.173, 9.855, 4.184], [6.912, 1.27, 4.953], [3.578, 0.218, 3.874], [2.2, 3.495, 8.329], [3.644, 5.144, 6.876], [6.314, 9.334, 5.097], [0.532, 6.694, 1.629], [2.104, 3.474, 2.585], [9.874, 0.189, 3.523], [3.955, 9.667, 9.273], [1.132, 2.006, 10.255], [1.115, 5.78, 7.685], [7.675, 6.981, 5.218], [4.133, 1.483, 1.669], [5.919, 2.179, 10.827], [5.087, 7.007, 5.058], [3.357, 9.896, 1.426], [1.906, 1.043, 5.841], [9.798, 5.476, 6.246], [9.431, 9.748, 9.155], [10.443, 7.593, 10.307], [10.122, 7.669, 7.708], [3.641, 1.582, 9.3], [6.228, 0.987, 8.484], [0.33, 9.38, 1.191], [6.132, 4.294, 4.795], [0.518, 0.49, 8.085], [8.054, 7.435, 9.177], [8.5, 9.1, 1.759], [3.619, 5.011, 3.96], [10.583, 9.996, 6.063], [6.309, 9.405, 8.077], [4.226, 0.482, 6.503], [8.924, 6.376, 2.595], [10.517, 2.795, 1.716], [2.183, 7.815, 10.852], [9.091, 1.287, 8.797], [8.986, 3.37, 10.284], [0.455, 2.274, 4.11], [7.822, 3.716, 7.922], [1.704, 10.268, 9.869], [4.026, 2.586, 4.826], [2.133, 9.329, 6.714], [10.32, 3.331, 7.81], [8.779, 3.575, 4.75], [9.87, 1.465, 5.88], [6.926, 0.389, 2.131], [0.349, 5.372, 3.783], [0.777, 7.429, 5.693], [7.355, 6.905, 0.753], [5.273, 3.414, 8.592], [9.174, 0.675, 0.683], [1.592, 4.128, 5.75]], "Si": [[0.885, 2.347, 2.548], [3.422, 1.123, 5.22], [6.891, 6.86, 10.14], [4.759, 3.883, 4.096], [10.875, 6.571, 6.83], [0.95, 9.038, 5.632], [7.891, 10.497, 1.064], [7.904, 7.561, 2.086], [0.7, 7.876, 0.544], [3.183, 0.31, 2.3], [2.475, 2.748, 9.731], [9.075, 2.94, 8.751], [5.302, 1.969, 9.361], [9.514, 8.111, 9.121], [6.381, 7.807, 4.615], [6.449, 4.478, 8.454], [2.201, 4.667, 7.227], [5.065, 8.607, 8.709], [10.508, 6.588, 2.967]], "Zr": [[6.295, 10.806, 6.335], [10.493, 3.444, 5.836], [2.474, 10.803, 7.908], [8.415, 1.684, 3.887], [7.696, 5.127, 5.703], [10.882, 0.341, 10.107]]}}, "structure_relaxed_by_dft": {"cubic_cell_side_angstrom": 10.851, "positions_angstrom": {"Al": [[7.518, 10.506, 8.861], [6.048, 1.967, 1.675], [8.975, 2.539, 0.895], [0.29, 0.555, 4.872], [1.932, 4.655, 4.002], [3.591, 3.23, 1.566], [2.935, 9.307, 10.696], [4.726, 6.392, 6.6], [9.766, 0.26, 7.215], [10.636, 9.558, 2.885]], "O": [[8.096, 10.615, 7.097], [1.635, 0.949, 2.127], [6.591, 5.246, 9.788], [3.146, 3.652, 10.825], [10.349, 8.024, 3.619], [7.719, 2.696, 2.127], [6.567, 7.746, 2.991], [5.107, 3.502, 2.494], [6.254, 5.542, 7.21], [5.525, 7.668, 9.964], [7.136, 10.147, 10.544], [4.294, 7.641, 7.655], [1.17, 9.835, 4.149], [6.877, 1.319, 4.959], [3.563, 0.242, 3.87], [2.213, 3.428, 8.271], [3.674, 5.087, 6.837], [6.292, 9.354, 5.048], [0.528, 6.65, 1.657], [2.098, 3.479, 2.56], [9.837, 0.19, 3.506], [3.943, 9.636, 9.254], [1.121, 2.0, 10.23], [1.158, 5.747, 7.668], [7.628, 7.0, 5.209], [4.126, 1.511, 1.673], [5.915, 2.179, 10.792], [5.025, 7.047, 5.053], [3.372, 9.876, 1.416], [1.885, 1.072, 5.822], [9.792, 5.478, 6.237], [9.371, 9.695, 9.16], [10.376, 7.522, 10.311], [10.163, 7.661, 7.709], [3.631, 1.549, 9.298], [6.221, 0.953, 8.465], [0.315, 9.333, 1.192], [6.114, 4.332, 4.785], [0.504, 0.476, 8.06], [8.029, 7.354, 9.103], [8.481, 9.077, 1.789], [3.6, 5.039, 3.928], [10.564, 9.965, 6.036], [6.281, 9.344, 8.044], [4.208, 0.516, 6.499], [8.873, 6.341, 2.634], [10.476, 2.789, 1.696], [2.165, 7.775, 10.821], [9.075, 1.283, 8.766], [8.966, 3.381, 10.246], [0.456, 2.274, 4.084], [7.805, 3.698, 7.885], [1.684, 10.229, 9.842], [4.014, 2.616, 4.815], [2.161, 9.318, 6.678], [10.311, 3.33, 7.775], [8.762, 3.585, 4.727], [9.828, 1.466, 5.841], [6.891, 0.397, 2.143], [0.325, 5.323, 3.801], [0.827, 7.397, 5.673], [7.391, 6.88, 0.733], [5.255, 3.367, 8.527], [9.12, 0.684, 0.682], [1.611, 4.108, 5.718]], "Si": [[0.883, 2.346, 2.52], [3.405, 1.156, 5.21], [6.876, 6.809, 10.105], [4.744, 3.914, 4.084], [0.039, 6.554, 6.82], [0.973, 9.013, 5.601], [7.852, 10.463, 1.076], [7.874, 7.534, 2.092], [0.684, 7.825, 0.556], [3.182, 0.323, 2.29], [2.468, 2.732, 9.702], [9.066, 2.937, 8.717], [5.29, 1.94, 9.333], [9.481, 8.059, 9.103], [6.333, 7.817, 4.59], [6.423, 4.447, 8.416], [2.229, 4.621, 7.195], [5.038, 8.558, 8.694], [10.46, 6.55, 2.992]], "Zr": [[6.271, 10.799, 6.325], [10.48, 3.447, 5.8], [2.474, 10.782, 7.894], [8.388, 1.691, 3.879], [7.696, 5.138, 5.685], [10.828, 0.339, 10.08]]}}, "run_times": ["melt and quench on the learned potential PET-MAD-S 1.6 (with VASP's single points, to correct its pressure), 6 runs (100 to 103 atoms): 2,897 to 7,763 s each on 4 vCPUs (AMD EPYC, Intel Xeon).", "r²SCAN+rVV10 relaxation in VASP, 6 runs (100 to 103 atoms): 280 to 912 s each on 16 vCPUs (AMD EPYC, Intel Xeon).", "r²SCAN response to a field in VASP, 4 runs (100 to 103 atoms): 1,204 to 1,927 s each on 16 vCPUs (AMD EPYC).", "r²SCAN response to a field in VASP (again, by damped steps, as the Born charges had missed their sum rule), 2 runs (100 atoms): 2,067 to 3,149 s each on 16 vCPUs (AMD EPYC).", "r²SCAN+rVV10 force constants in VASP, 4 runs (100 to 103 atoms): 554 to 741 s each on 16 vCPUs (AMD EPYC, Intel Xeon).", "r²SCAN+rVV10 elastic constants in VASP, 6 runs (100 to 103 atoms): 725 to 1,256 s each on 16 vCPUs (AMD EPYC, Intel Xeon).", "HSE06 levels in VASP, 4 runs (100 to 103 atoms): 228 to 350 s each on 16 vCPUs (AMD EPYC).", "r²SCAN optical spectrum in VASP, 4 runs (100 to 103 atoms): 592 to 1,008 s each on 16 vCPUs (AMD EPYC)."]}